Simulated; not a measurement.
{"formula": "Ba2Ag4AuZn3", "space_group": "P-4m2", "property": "optical response and colour of a metal", "method": {"name": "r²SCAN", "program": "dft", "known_error": "In our tests on 21 metals, its reflectance near 633 nm missed the measured one by 4 percentage points in the median, but by 19 to 28 in copper, TiN and AuAl₂, and in an earlier test by 38 in VN."}, "notes": ["The spectrum is that of independent particles, without local fields or spin–orbit coupling. The free electrons' damping isn't calculated, but taken as 0.1 eV. The transitions between bands are smeared by 0.1 eV, and their lifetimes, which would smooth peaks and dips, are left out.", "A reflectance is a flat surface's at normal incidence, and the colour is that of its mirror reflection in daylight. They and ε are means over polarisations. The film is free-standing and has that mean ε, and the sunlight is AM1.5G. The sphere is far smaller than the wavelength, and a value for a range is a mean over photon energy. The dip is the lowest clear local minimum from 390 to 750 nm, and its place is only rough.", "r²SCAN puts the filled d bands of Ag too high, so any transitions from them begin too low, in a true metal by some tenths of an eV.", "The lowest plasmon is taken as the first energy at which ε₁ rises through zero with an ε₂ under 2, or under 5 if that zero is sharp. The strongest peak of energy loss can lie far higher."], "structure": {"cell": {"a": 4.799, "c": 10.253}, "sites": [["Ba", "2g", 0, 0.5, 0.2533], ["Ag", "1a", 0, 0, 0], ["Ag", "1b", 0.5, 0.5, 0], ["Ag", "2g", 0, 0.5, 0.6345], ["Au", "1c", 0.5, 0.5, 0.5], ["Zn", "1d", 0, 0, 0.5], ["Zn", "2g", 0, 0.5, 0.8905]], "relaxed_in": "r²SCAN", "starting_structure": "a calculated one from the Alexandria database"}, "values": {"unscreened_plasma_energy_of_free_electrons_eV": 4.68, "least_unscreened_plasma_energy_over_polarisations_eV": 4.02, "polarisation_of_plasmon_and_onset": "across c", "lowest_plasmon_eV": 7.63, "interband_onset_eV": null, "reflectance_percent": {"450 nm": 69, "550 nm": 73, "633 nm": 66, "650 nm": 65}, "permittivity_at_633_nm": {"ε1": -11, "ε2": 20}, "dip_in_reflectance": {"wavelength_nm": 690, "reflectance_percent": 63}, "interband_ε2": {"0.5 eV": 48, "0.75 eV": 40, "1 eV": 35, "1.25 eV": 28, "1.5 eV": 19, "2 eV": 19, "3 eV": 3.9, "5 eV": 3.9}, "plasmonic_quality_−ε1/ε2_at_633_nm": 0.56, "colour_CIELAB": {"L*": 88, "a*": -4, "b*": 2, "C*": 4}, "sunlight_absorbed_by_an_opaque_piece_percent": 30, "daylight_through_a_10_nm_film_percent": 29, "width_of_hyperbolic_range_eV": 0.0, "absorption_of_a_small_sphere_in_water_um2_per_um3": {"400 to 700 nm": 26, "700 to 1350 nm": 5.2}, "mean_interband_ε2_from_800_to_2500_nm": 33}, "ground_state": {"method": "r²SCAN", "program": "dft", "energy_above_hull_meV_per_atom": 75, "magnetic_order": "none"}, "notes_on_the_results": {"notes": ["The free electrons' plasma energy is 4.68 eV (5.0 across c and 4.0 along c). The plasmon is given for light polarised across c, where the crystal conducts best. With the transitions between bands, the lowest plasmon lies at 7.63 eV, where that polarisation's ε₁ rises through zero and ε₂, with the free electrons' part, is 1.7. By axis, the lowest plasmons are: 7.63 eV across c and none under 8 eV (a zero at 4.75 eV is too damped) along c.", "Up to 8 eV, the mean ε₂ of the transitions between bands has a local peak of 4.3 at 5.3 eV. For light polarised across c, the ε₂ of the transitions between bands is already over 1 at 0.3 eV, the lowest energy that is looked at, so no onset is given. A clear window, in which it stays under 1 just above the plasmon, is looked for only where the plasmon lies under 5 eV.", "Between 0.5 and 5 eV, a small sphere of it in water absorbs with its most prominent peak at 3.36 eV, where its cross-section for each volume is 109 μm² per μm³ and ε is −3.4 + 3.1i for the polarisation that absorbs most. The sphere's plasmon needs ε₁ near −3.5 and a small ε₂.", "From 4.76 eV to 5.32 eV, ε₁ is negative for one polarisation and positive for another, and that is the widest of several such stretches. But to count as hyperbolic it has to be larger in size than ε₂ in both, and no such range is 0.05 eV wide. Within that stretch it comes nearest at 5.23 eV, where ε is −0.47 + 4.1i across c and 0.52 + 4.6i along c."]}, "run_times": {"this_property": ["r²SCAN single point with independent-particle optics (10 atoms, 294 k-points, 147-point k-mesh for the optics, 155 bands, k·p interpolation between the k-points): 2.1 min on 4 vCPUs (AMD EPYC)."]}}